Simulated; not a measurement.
{"formula": "CeZr7O16", "space_group": "P1", "property": "refractive index and optical absorption", "method": {"name": "r²SCAN by independent particles, moved to HSE06's gap, without excitons, local fields, phonons or spin–orbit coupling", "program": "dft", "known_error": "In our tests on 54 crystals with direct gaps over 1.2 eV, it missed the refractive index measured below the gap by 3% on average, while Abbe numbers were about a quarter too high, and absorption near the edge was often only half the measured."}, "notes": ["r²SCAN misplaces the f levels of Ce, so the transitions from or to them are unreliable.", "The onsets share the error of HSE06's gap. In our three tests on gaps that end in an empty f level, HSE06 without spin–orbit coupling lay 0 to 1.1 eV above the measured optical gap.", "Coordinates of k are in the reciprocal axes of the conventional cell.", "The remaining notes are on the crystal's structure and ground state.", "The gap in r²SCAN is typically 20 to 30% too narrow, by our tests."], "caution": "Some of these results are doubtful; see the notes after them.", "structure": {"cell": {"a": 6.885, "b": 7.389, "c": 7.419, "alpha": 90.37, "beta": 116.57, "gamma": 116.52}, "sites": [["Ce", "1a", -0.0019, -0.002, -0.0008], ["Zr", "1a", 0.4169, 0.8922, 0.9698], ["Zr", "1a", 0.4197, 0.4042, 0.4788], ["Zr", "1a", 0.4917, 0.9634, 0.5348], ["Zr", "1a", 0.4988, 0.4643, 0.0404], ["Zr", "1a", 0.9126, 0.9413, 0.4329], ["Zr", "1a", 0.9139, 0.4332, 0.9297], ["Zr", "1a", 0.9942, 0.5048, 0.4961], ["O", "1a", 0.057, 0.2587, 0.4615], ["O", "1a", 0.0682, 0.7476, 0.9614], ["O", "1a", 0.176, 0.8383, 0.6166], ["O", "1a", 0.1923, 0.355, 0.1235], ["O", "1a", 0.2309, 0.5548, 0.8435], ["O", "1a", 0.2342, 0.0664, 0.3636], ["O", "1a", 0.3558, 0.6489, 0.5072], ["O", "1a", 0.3621, 0.1479, 0.9956], ["O", "1a", 0.553, 0.9389, 0.2877], ["O", "1a", 0.5675, 0.4458, 0.7942], ["O", "1a", 0.6716, 0.0864, 0.8689], ["O", "1a", 0.6822, 0.5834, 0.3768], ["O", "1a", 0.7167, 0.812, 0.1022], ["O", "1a", 0.7303, 0.3191, 0.5961], ["O", "1a", 0.8451, 0.9727, 0.6664], ["O", "1a", 0.8582, 0.4761, 0.1791]], "relaxed_in": "r²SCAN", "starting_structure": "a calculated one from the Alexandria database"}, "values": {"refractive_index_at_long_wavelengths": 2.11, "electronic_permittivity": 4.47, "refractive_index_at_589_nm": 2.16, "refractive_index_at_589_nm_by_polarisation": {"at 59° from a": 2.11, "at 34° from b": 2.17, "at 33° from a": 2.19}, "birefringence_at_long_wavelengths": 0.075, "birefringence_at_589_nm": 0.081, "abbe_number": 33, "onset_of_direct_absorption_at_1_per_μm_eV": 3.99, "onset_above_band_gap_eV": 0.13, "onset_of_direct_absorption_at_10_per_μm_eV": 4.47, "direct_absorption_at_589_nm_per_μm": 0, "efficiency_of_an_ideal_solar_cell_0.5_μm_thick_by_direct_absorption_percent": 0.0}, "ground_state": {"method": "r²SCAN", "program": "dft", "energy_above_hull_meV_per_atom": 31, "magnetic_order": "none"}, "notes_on_the_results": {"notes": ["Every transition is moved up by 1.53 eV, which makes the least direct gap 3.86 eV, as in HSE06. That is also its band gap. The calculated cell is nearly 2 copies of a smaller one, whose bands it folds together, so the least direct gap here may be an indirect gap of that smaller cell.", "The transition across r²SCAN's least direct gap, at a point near k = (−0.55, 0.41, 0.41) in this cell's folded zone, is forbidden or nearly so: its Kane energy 2|p|²/m is under 0.01 eV. No transition at that point up to 3.0 eV higher has a mean Kane energy of 1 eV.", "Some polarisation reaches 1 per μm at 3.97 eV, and at 4.13 eV all of them do, a spread of 0.15 eV. The first polarisation lies at 18° from a and the last at 44° from b, 76° apart.", "Up to 11 eV, the mean ε₂, smoothed by 0.1 eV, has a peak of 1.4 at 4.7 eV.", "Spin–orbit coupling, which is left out, narrows the band gap by 0.12 eV, and may move the onsets by as much."]}, "run_times": {"this_property": ["HSE06 single point with band energies (24 atoms, 36 k-points, bands at 7 k-points): 5.5 min on 16 vCPUs (Intel Xeon).", "r²SCAN single point with independent-particle optics (24 atoms, 4×4×4 k-mesh, 209 bands, k·p interpolation between the k-points): 1.8 min on 16 vCPUs (Intel Xeon).", "r²SCAN single point with independent-particle optics (24 atoms, 4×4×4 k-mesh, 1 k-point for the optics, 81 empty bands): 18 s on 16 vCPUs (AMD EPYC).", "Together these used 2.0 vCPU-hours."]}}